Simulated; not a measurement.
{"material": "amorphous Ti₀.₇Hf₀.₃O₂ on InP", "family": "amorphous insulators on silicon, germanium and other cubic channels", "design": {"channel": "InP", "host": "Ti", "guest": "Hf", "share": 0.3, "nitrogen": 0}, "what": "one periodic stack of amorphous Ti₀.₇Hf₀.₃O₂ and InP(001), with two interfaces", "formula": "Hf14In48Ti33O106P40", "method": "A stack is periodic, with two abrupt interfaces on InP(001), and has no native oxide, interlayer, hydrogen or fixed charge. Both of the channel's faces end in In. The insulator has just enough extra anions to take the electrons of the faces' cut bonds. The insulator was melted and quenched between the faces by the learned potential PET-MAD, with every mass set to 25 u, under restraints that keep the channel whole, its back bonds free of anions, the anions apart and the film unpolarised. Then r²SCAN relaxed it for up to about eight steps at one k-point, with the channel's inner planes held, and lined up the two sides by the potentials at their atoms. The insulator's edges are medians over 6 cells of the glass alone, which PET-MAD quenched and r²SCAN relaxed. They are from PBE0 with 1/ε∞ of exact exchange, in one snapshot of PET-MAD's zero-point and 300 K vibrations. The channel's edges are HSE06's at r²SCAN's lattice, with the valence edge raised as spin–orbit coupling raises r²SCAN's. The code is our DFT code, but for the channel's lattice and spin–orbit shift and the glass's ε∞, which are VASP's.", "check_against_measurements": {"summary": "This method failed its check, against internal photoemission from one group on 12 channels and photoemission from seven groups on silicon. Between channels, a change in the insulator's conduction edge over the channel's valence edge was 0.68 eV off (root mean square), where 0.5 was allowed and predicting no change gives 0.70. A change of insulator was 0.69 eV off for electrons, against 0.64, and 0.87 for holes, against 0.92. Without silica, both were about twice as far off as predicting no change. Against internal photoemission, the conduction edges of insulators other than silica lay 0.5 eV too low on silicon, on average, and 0.5 eV too high on germanium. Barriers for holes were 0.7 eV too high on average, and Al₂O₃'s and HfO₂'s on silicon 0.9 to 2.3 eV too high. Nine of the alloy channels weren't compared, SiGe among them. The channel's gap, which the barrier for electrons subtracts, is unchecked, as are the density, the permittivity and the bonds.", "properties": {}}, "caveats": ["The potential feels no long-range field, and it sets where the ions near the interface end up, and so the interface's dipole. Melting eight pairs again in r²SCAN moved their mean barriers by up to 0.7 eV, and the standard errors leave that out.", "A stack has a gap if r²SCAN gives it over 0.3 eV at its one k-point. The others are averaged in, and the mean is unsound if they are the majority.", "By our own rule, a cell is partly crystallised if its cations' strongest Bragg peak is over half a perfect crystal's. Glassy ones have 0.15 to 0.4 of it, and some lie between.", "The hybrid's gaps of these glasses can miss those of real films by about 2 eV either way. Silica's is 9.9 eV against a measured 8.9 (Afanas'ev and Stesmans, 2000)."], "this_stack": {"electron_barrier_ev": 1.53, "hole_barrier_ev": 2.058, "r2scan_gap_at_one_k_point_ev": 1.787}, "mean_of_all_stacks": {"electron_barrier_ev": 1.465, "hole_barrier_ev": 2.123, "percent_with_a_gap": 100.0}, "partly_crystallised": false, "strongest_bragg_peak_of_the_cations": 0.231, "mean_atom_of_the_channel_faces": {"bonds_to_insulator_anions": 2.312, "bonds_to_insulator_cations": 0.312, "bonds_along_the_face": 0.0, "share_with_under_four_bonds": 0.062}, "largest_force_left_ev_angstrom": 0.109, "quench_ps": 13.8, "structure_from_learned_potential": {"lattice_angstrom": [[11.81, 0.0, 0.0], [0.0, 11.81, 0.0], [0.0, 0.0, 31.515]], "sites_fractional": [["In", 0.9707, 0.9762, 0.4671], ["In", 0.2946, 0.3093, 0.4701], ["In", 0.9964, 0.4698, 0.4683], ["In", 0.25, 0.7302, 0.4592], ["In", 0.5332, 0.0059, 0.4707], ["In", 0.7342, 0.2377, 0.4696], ["In", 0.5295, 0.5163, 0.487], ["In", 0.7564, 0.7332, 0.4737], ["P", 0.1372, 0.3761, 0.4196], ["P", 0.3853, 0.1332, 0.4299], ["P", 0.125, 0.8734, 0.4234], ["P", 0.3979, 0.6193, 0.4219], ["P", 0.6165, 0.3803, 0.4277], ["P", 0.8684, 0.1209, 0.4214], ["P", 0.6346, 0.867, 0.422], ["P", 0.884, 0.6179, 0.4253], ["In", 0.9998, 0.2473, 0.3759], ["In", 0.2551, 0.0074, 0.3782], ["In", 0.0001, 0.7474, 0.3753], ["In", 0.2583, 0.5083, 0.3742], ["In", 0.5013, 0.2527, 0.3767], ["In", 0.7477, 0.9973, 0.374], ["In", 0.5032, 0.7545, 0.3742], ["In", 0.7482, 0.4971, 0.3778], ["P", 0.125, 0.125, 0.3279], ["P", 0.375, 0.375, 0.3279], ["P", 0.125, 0.625, 0.3279], ["P", 0.375, 0.875, 0.3279], ["P", 0.625, 0.125, 0.3279], ["P", 0.875, 0.375, 0.3279], ["P", 0.625, 0.625, 0.3279], ["P", 0.875, 0.875, 0.3279], ["In", 0.0, 0.0, 0.2811], ["In", 0.25, 0.25, 0.2811], ["In", 0.0, 0.5, 0.2811], ["In", 0.25, 0.75, 0.2811], ["In", 0.5, 0.0, 0.2811], ["In", 0.75, 0.25, 0.2811], ["In", 0.5, 0.5, 0.2811], ["In", 0.75, 0.75, 0.2811], ["P", 0.125, 0.375, 0.2342], ["P", 0.375, 0.125, 0.2342], ["P", 0.125, 0.875, 0.2342], ["P", 0.375, 0.625, 0.2342], ["P", 0.625, 0.375, 0.2342], ["P", 0.875, 0.125, 0.2342], ["P", 0.625, 0.875, 0.2342], ["P", 0.875, 0.625, 0.2342], ["In", 0.0, 0.25, 0.1874], ["In", 0.25, 0.0, 0.1874], ["In", 0.0, 0.75, 0.1874], ["In", 0.25, 0.5, 0.1874], ["In", 0.5, 0.25, 0.1874], ["In", 0.75, 0.0, 0.1874], ["In", 0.5, 0.75, 0.1874], ["In", 0.75, 0.5, 0.1874], ["P", 0.125, 0.125, 0.1405], ["P", 0.375, 0.375, 0.1405], ["P", 0.125, 0.625, 0.1405], ["P", 0.375, 0.875, 0.1405], ["P", 0.625, 0.125, 0.1405], ["P", 0.875, 0.375, 0.1405], ["P", 0.625, 0.625, 0.1405], ["P", 0.875, 0.875, 0.1405], ["In", 0.99, 0.0058, 0.0937], ["In", 0.2467, 0.2557, 0.0949], ["In", 0.9968, 0.5029, 0.0918], ["In", 0.2506, 0.749, 0.0962], ["In", 0.5024, 0.0033, 0.0919], ["In", 0.7517, 0.2448, 0.0921], ["In", 0.5014, 0.4996, 0.092], ["In", 0.748, 0.7501, 0.0907], ["P", 0.1261, 0.3764, 0.0452], ["P", 0.3765, 0.1393, 0.0487], ["P", 0.1179, 0.8727, 0.0538], ["P", 0.3683, 0.6274, 0.0483], ["P", 0.6281, 0.3693, 0.047], ["P", 0.8653, 0.1128, 0.0389], ["P", 0.6259, 0.8793, 0.0401], ["P", 0.8724, 0.6253, 0.0423], ["In", 0.9946, 0.2512, 0.0018], ["In", 0.242, 0.007, 0.015], ["In", 0.0194, 0.7454, 0.0006], ["In", 0.2472, 0.5044, 0.9967], ["In", 0.4882, 0.2697, 0.9968], ["In", 0.7644, 0.9642, 0.9829], ["In", 0.4655, 0.7751, 0.0026], ["In", 0.7552, 0.485, 0.9973], ["O", 0.8625, 0.4322, 0.7813], ["Ti", 0.4389, 0.8913, 0.6997], ["Ti", 0.0953, 0.4472, 0.6855], ["O", 0.8954, 0.812, 0.8847], ["Ti", 0.1402, 0.3442, 0.5635], ["Hf", 0.7512, 0.8838, 0.85], ["Hf", 0.5916, 0.5139, 0.6845], ["O", 0.5001, 0.1121, 0.58], ["O", 0.6764, 0.4924, 0.6311], ["O", 0.4545, 0.6653, 0.5276], ["Hf", 0.5552, 0.0552, 0.9059], ["O", 0.2119, 0.6479, 0.5138], ["O", 0.7689, 0.067, 0.8369], ["O", 0.9839, 0.2485, 0.5712], ["O", 0.3506, 0.2216, 0.8012], ["Ti", 0.2808, 0.9135, 0.9255], ["O", 0.1925, 0.2559, 0.5195], ["O", 0.5366, 0.0157, 0.6822], ["O", 0.1987, 0.5791, 0.6847], ["O", 0.5578, 0.6025, 0.7706], ["Ti", 0.848, 0.4797, 0.6347], ["O", 0.5011, 0.7, 0.9459], ["Hf", 0.2135, 0.1669, 0.6577], ["O", 0.5575, 0.4569, 0.5534], ["Ti", 0.3457, 0.1106, 0.7653], ["Ti", 0.5322, 0.7841, 0.5528], ["O", 0.8815, 0.6499, 0.8273], ["Hf", 0.4019, 0.3137, 0.854], ["O", 0.8315, 0.3391, 0.6596], ["O", 0.4016, 0.4156, 0.9808], ["O", 0.4183, 0.509, 0.6685], ["O", 0.5088, 0.0632, 0.7755], ["O", 0.8821, 0.2708, 0.8764], ["O", 0.3055, 0.7748, 0.9001], ["O", 0.029, 0.4323, 0.5321], ["O", 0.2751, 0.6119, 0.7752], ["O", 0.4501, 0.2798, 0.6476], ["O", 0.4456, 0.852, 0.5963], ["O", 0.334, 0.9534, 0.7302], ["O", 0.1539, 0.7954, 0.7203], ["O", 0.2737, 0.0089, 0.544], ["O", 0.8448, 0.0484, 0.5637], ["Hf", 0.4995, 0.7672, 0.8879], ["O", 0.5788, 0.9438, 0.8453], ["Hf", 0.9468, 0.3867, 0.9147], ["O", 0.6249, 0.6884, 0.5926], ["O", 0.5025, 0.386, 0.7263], ["O", 0.4843, 0.4236, 0.8104], ["Ti", 0.9194, 0.1347, 0.8588], ["O", 0.2005, 0.2202, 0.5962], ["O", 0.5362, 0.169, 0.8562], ["Ti", 0.7901, 0.8924, 0.5541], ["O", 0.2397, 0.4516, 0.5713], ["O", 0.8655, 0.3534, 0.4864], ["Ti", 0.1888, 0.6745, 0.9204], ["O", 0.6623, 0.2558, 0.7894], ["O", 0.4437, 0.7642, 0.8229], ["O", 0.0116, 0.3191, 0.7215], ["O", 0.0933, 0.44, 0.8914], ["Ti", 0.9712, 0.3247, 0.778], ["O", 0.3363, 0.8856, 0.9818], ["O", 0.644, 0.1124, 0.5041], ["O", 0.8476, 0.6217, 0.6548], ["O", 0.8863, 0.3767, 0.9744], ["O", 0.8944, 0.9075, 0.8116], ["O", 0.6893, 0.7986, 0.7989], ["Ti", 0.1574, 0.6546, 0.7395], ["O", 0.4909, 0.3761, 0.8998], ["O", 0.3635, 0.4543, 0.4991], ["O", 0.6967, 0.5076, 0.8338], ["Hf", 0.7375, 0.7427, 0.6408], ["O", 0.1839, 0.0471, 0.9542], ["O", 0.4662, 0.6016, 0.8737], ["Hf", 0.0128, 0.7867, 0.8308], ["O", 0.2646, 0.027, 0.8837], ["O", 0.9147, 0.8727, 0.971], ["Ti", 0.9877, 0.9009, 0.9175], ["Ti", 0.158, 0.1042, 0.5477], ["O", 0.0916, 0.9017, 0.8707], ["Ti", 0.4769, 0.905, 0.7994], ["Hf", 0.6394, 0.4234, 0.781], ["Ti", 0.1353, 0.9505, 0.7351], ["O", 0.132, 0.8797, 0.7968], ["O", 0.8388, 0.7972, 0.5925], ["O", 0.626, 0.6799, 0.6898], ["Hf", 0.6764, 0.1167, 0.5709], ["O", 0.3481, 0.0585, 0.6319], ["O", 0.0865, 0.1267, 0.8574], ["Ti", 0.1867, 0.9979, 0.8302], ["O", 0.0793, 0.4041, 0.8052], ["Hf", 0.4786, 0.5147, 0.933], ["Ti", 0.6486, 0.7208, 0.7528], ["Ti", 0.6249, 0.1223, 0.8089], ["Ti", 0.148, 0.4988, 0.8447], ["O", 0.3445, 0.973, 0.8129], ["Ti", 0.3274, 0.63, 0.6539], ["O", 0.1576, 0.0319, 0.6883], ["O", 0.4691, 0.9208, 0.5231], ["O", 0.9361, 0.1742, 0.7978], ["O", 0.3822, 0.7609, 0.6758], ["O", 0.6981, 0.9712, 0.9203], ["Ti", 0.9542, 0.1119, 0.6021], ["O", 0.0695, 0.0692, 0.5055], ["O", 0.9791, 0.9786, 0.7384], ["O", 0.6628, 0.9488, 0.5814], ["O", 0.8576, 0.0939, 0.6489], ["O", 0.3411, 0.1907, 0.7115], ["O", 0.2974, 0.5711, 0.9359], ["O", 0.1868, 0.0753, 0.7755], ["O", 0.6745, 0.7372, 0.8793], ["Ti", 0.8682, 0.0378, 0.7699], ["O", 0.0145, 0.4551, 0.6391], ["O", 0.5259, 0.8366, 0.7447], ["O", 0.0411, 0.1972, 0.651], ["Hf", 0.4163, 0.5832, 0.812], ["O", 0.6672, 0.8128, 0.5226], ["O", 0.2962, 0.464, 0.8442], ["Ti", 0.3867, 0.3438, 0.6934], ["O", 0.8272, 0.479, 0.5751], ["O", 0.4483, 0.9267, 0.9135], ["O", 0.2808, 0.2513, 0.8949], ["O", 0.8542, 0.5239, 0.9033], ["O", 0.0594, 0.2486, 0.9395], ["O", 0.8305, 0.1568, 0.7237], ["O", 0.9271, 0.0401, 0.9062], ["O", 0.8021, 0.6673, 0.7465], ["O", 0.7034, 0.4631, 0.7251], ["Ti", 0.4892, 0.1316, 0.6409], ["O", 0.7447, 0.8836, 0.6741], ["Ti", 0.7701, 0.6043, 0.8654], ["Ti", 0.4021, 0.9845, 0.5736], ["O", 0.1216, 0.6529, 0.8661], ["Ti", 0.6669, 0.5416, 0.568], ["O", 0.538, 0.1477, 0.9554], ["O", 0.0266, 0.542, 0.7269], ["O", 0.0741, 0.0304, 0.5915], ["O", 0.6498, 0.1458, 0.6363], ["O", 0.0455, 0.6738, 0.7829], ["Ti", 0.913, 0.2277, 0.6827], ["Hf", 0.7189, 0.0414, 0.6867], ["O", 0.3186, 0.6399, 0.5981], ["O", 0.1255, 0.8194, 0.9429], ["O", 0.8696, 0.8643, 0.5], ["O", 0.7555, 0.2634, 0.5517], ["Ti", 0.8818, 0.3495, 0.5448], ["O", 0.6898, 0.5869, 0.5085], ["O", 0.6342, 0.5104, 0.9539], ["Ti", 0.9093, 0.5863, 0.7692], ["Ti", 0.3139, 0.5716, 0.5439], ["Ti", 0.1706, 0.1578, 0.9085], ["O", 0.7225, 0.0081, 0.7541], ["O", 0.1089, 0.6144, 0.9705], ["O", 0.2222, 0.3474, 0.679]]}, "structure_after_r2scan": {"lattice_angstrom": [[11.81, 0.0, 0.0], [0.0, 11.81, 0.0], [0.0, 0.0, 31.515]], "sites_fractional": [["In", 0.969, 0.9705, 0.4659], ["In", 0.2917, 0.3023, 0.4695], ["In", 0.0005, 0.471, 0.4682], ["In", 0.2515, 0.7291, 0.4609], ["In", 0.5283, 0.9977, 0.4685], ["In", 0.735, 0.2345, 0.4708], ["In", 0.5237, 0.5118, 0.4843], ["In", 0.7529, 0.7276, 0.4715], ["P", 0.1377, 0.3744, 0.4191], ["P", 0.3832, 0.1298, 0.4291], ["P", 0.1263, 0.8706, 0.4235], ["P", 0.3973, 0.6196, 0.4215], ["P", 0.6178, 0.3756, 0.4275], ["P", 0.8685, 0.1197, 0.4216], ["P", 0.6342, 0.8631, 0.4203], ["P", 0.8859, 0.6156, 0.4246], ["In", 0.9992, 0.2467, 0.3762], ["In", 0.2541, 0.006, 0.378], ["In", 1.0, 0.747, 0.3751], ["In", 0.2577, 0.5075, 0.3742], ["In", 0.5007, 0.2509, 0.3767], ["In", 0.7476, 0.9973, 0.374], ["In", 0.5017, 0.7532, 0.3732], ["In", 0.7479, 0.4952, 0.378], ["P", 0.125, 0.125, 0.3279], ["P", 0.375, 0.375, 0.3279], ["P", 0.125, 0.625, 0.3279], ["P", 0.375, 0.875, 0.3279], ["P", 0.625, 0.125, 0.3279], ["P", 0.875, 0.375, 0.3279], ["P", 0.625, 0.625, 0.3279], ["P", 0.875, 0.875, 0.3279], ["In", 0.0, 0.0, 0.2811], ["In", 0.25, 0.25, 0.2811], ["In", 0.0, 0.5, 0.2811], ["In", 0.25, 0.75, 0.2811], ["In", 0.5, 0.0, 0.2811], ["In", 0.75, 0.25, 0.2811], ["In", 0.5, 0.5, 0.2811], ["In", 0.75, 0.75, 0.2811], ["P", 0.125, 0.375, 0.2342], ["P", 0.375, 0.125, 0.2342], ["P", 0.125, 0.875, 0.2342], ["P", 0.375, 0.625, 0.2342], ["P", 0.625, 0.375, 0.2342], ["P", 0.875, 0.125, 0.2342], ["P", 0.625, 0.875, 0.2342], ["P", 0.875, 0.625, 0.2342], ["In", 0.0, 0.25, 0.1874], ["In", 0.25, 0.0, 0.1874], ["In", 0.0, 0.75, 0.1874], ["In", 0.25, 0.5, 0.1874], ["In", 0.5, 0.25, 0.1874], ["In", 0.75, 0.0, 0.1874], ["In", 0.5, 0.75, 0.1874], ["In", 0.75, 0.5, 0.1874], ["P", 0.125, 0.125, 0.1405], ["P", 0.375, 0.375, 0.1405], ["P", 0.125, 0.625, 0.1405], ["P", 0.375, 0.875, 0.1405], ["P", 0.625, 0.125, 0.1405], ["P", 0.875, 0.375, 0.1405], ["P", 0.625, 0.625, 0.1405], ["P", 0.875, 0.875, 0.1405], ["In", 0.9877, 0.0078, 0.0939], ["In", 0.2452, 0.2569, 0.0948], ["In", 0.9955, 0.5037, 0.0912], ["In", 0.2492, 0.7504, 0.0959], ["In", 0.5022, 0.0032, 0.0921], ["In", 0.7503, 0.2461, 0.0916], ["In", 0.4998, 0.5008, 0.092], ["In", 0.7477, 0.7502, 0.0905], ["P", 0.1241, 0.3767, 0.044], ["P", 0.3786, 0.1422, 0.0492], ["P", 0.1154, 0.8754, 0.0541], ["P", 0.3654, 0.6265, 0.0478], ["P", 0.627, 0.3727, 0.0466], ["P", 0.862, 0.1126, 0.0383], ["P", 0.623, 0.8786, 0.0398], ["P", 0.8722, 0.6276, 0.0413], ["In", 0.9904, 0.2524, 0.0012], ["In", 0.2421, 0.0098, 0.0167], ["In", 0.0181, 0.7521, 0.9998], ["In", 0.2425, 0.5079, 0.9956], ["In", 0.4859, 0.2747, 0.9969], ["In", 0.76, 0.9648, 0.983], ["In", 0.4616, 0.7748, 0.0022], ["In", 0.7527, 0.4882, 0.9962], ["O", 0.8542, 0.4303, 0.7798], ["Ti", 0.4333, 0.8858, 0.6978], ["Ti", 0.0893, 0.4399, 0.6848], ["O", 0.8853, 0.8024, 0.883], ["Ti", 0.137, 0.3373, 0.5631], ["Hf", 0.742, 0.884, 0.8504], ["Hf", 0.584, 0.5117, 0.6832], ["O", 0.4938, 0.1051, 0.5762], ["O", 0.674, 0.4978, 0.6301], ["O", 0.4455, 0.6592, 0.5249], ["Hf", 0.5476, 0.0535, 0.9081], ["O", 0.2017, 0.6332, 0.5114], ["O", 0.7473, 0.0644, 0.8332], ["O", 0.9781, 0.2423, 0.5704], ["O", 0.3533, 0.2178, 0.8014], ["Ti", 0.2742, 0.9143, 0.9273], ["O", 0.1888, 0.2493, 0.5188], ["O", 0.5314, 0.0086, 0.6785], ["O", 0.1922, 0.5725, 0.6829], ["O", 0.5509, 0.6037, 0.7695], ["Ti", 0.8451, 0.4727, 0.6334], ["O", 0.4956, 0.7028, 0.9447], ["Hf", 0.2067, 0.1617, 0.6568], ["O", 0.5553, 0.4467, 0.5508], ["Ti", 0.342, 0.1069, 0.7657], ["Ti", 0.5257, 0.7778, 0.5501], ["O", 0.8754, 0.6464, 0.8252], ["Hf", 0.3925, 0.3188, 0.8537], ["O", 0.8236, 0.332, 0.6582], ["O", 0.3986, 0.4202, 0.9803], ["O", 0.4123, 0.5047, 0.666], ["O", 0.5119, 0.0586, 0.7761], ["O", 0.876, 0.2677, 0.8734], ["O", 0.2988, 0.777, 0.8994], ["O", 0.0275, 0.427, 0.5322], ["O", 0.2679, 0.6105, 0.7727], ["O", 0.4469, 0.2724, 0.6471], ["O", 0.4404, 0.8468, 0.5938], ["O", 0.3303, 0.9494, 0.7291], ["O", 0.1498, 0.7907, 0.7178], ["O", 0.2655, 0.0004, 0.5412], ["O", 0.8396, 0.0402, 0.564], ["Hf", 0.4914, 0.7703, 0.8866], ["O", 0.5636, 0.9328, 0.8493], ["Hf", 0.9383, 0.3816, 0.9134], ["O", 0.6142, 0.68, 0.5891], ["O", 0.4941, 0.3854, 0.7255], ["O", 0.4753, 0.426, 0.8097], ["Ti", 0.9147, 0.1324, 0.8548], ["O", 0.1938, 0.2134, 0.5955], ["O", 0.5243, 0.17, 0.8595], ["Ti", 0.7836, 0.8838, 0.551], ["O", 0.2393, 0.4423, 0.5702], ["O", 0.8688, 0.3552, 0.4839], ["Ti", 0.1835, 0.6768, 0.9191], ["O", 0.6527, 0.2616, 0.7905], ["O", 0.4339, 0.7627, 0.8213], ["O", 0.0023, 0.3141, 0.7213], ["O", 0.0859, 0.4401, 0.8928], ["Ti", 0.9617, 0.3216, 0.7776], ["O", 0.3265, 0.8809, 0.9835], ["O", 0.638, 0.1037, 0.5009], ["O", 0.8505, 0.6143, 0.6532], ["O", 0.881, 0.3759, 0.9732], ["O", 0.8858, 0.9085, 0.8112], ["O", 0.677, 0.8016, 0.799], ["Ti", 0.1505, 0.6497, 0.7374], ["O", 0.4831, 0.3783, 0.8991], ["O", 0.3597, 0.4476, 0.4983], ["O", 0.6894, 0.5109, 0.8327], ["Hf", 0.7303, 0.7247, 0.6369], ["O", 0.19, 0.0529, 0.9553], ["O", 0.46, 0.6038, 0.8726], ["Hf", 0.0044, 0.7838, 0.8285], ["O", 0.2521, 0.0221, 0.8831], ["O", 0.9081, 0.8732, 0.9694], ["Ti", 0.9747, 0.8963, 0.9145], ["Ti", 0.1525, 0.0982, 0.5471], ["O", 0.078, 0.9007, 0.8681], ["Ti", 0.4739, 0.9021, 0.799], ["Hf", 0.6312, 0.4272, 0.7802], ["Ti", 0.137, 0.9435, 0.7335], ["O", 0.1287, 0.8751, 0.7953], ["O", 0.8265, 0.7788, 0.5866], ["O", 0.6203, 0.6767, 0.6885], ["Hf", 0.671, 0.1093, 0.5667], ["O", 0.3425, 0.0555, 0.6293], ["O", 0.0777, 0.1249, 0.8563], ["Ti", 0.1799, 0.9936, 0.829], ["O", 0.0686, 0.403, 0.8056], ["Hf", 0.4744, 0.5181, 0.9323], ["Ti", 0.6431, 0.722, 0.7518], ["Ti", 0.6109, 0.1326, 0.8127], ["Ti", 0.1371, 0.4979, 0.8452], ["O", 0.3406, 0.9718, 0.812], ["Ti", 0.3205, 0.6242, 0.6519], ["O", 0.156, 0.0255, 0.6868], ["O", 0.4595, 0.9121, 0.52], ["O", 0.9263, 0.1696, 0.7954], ["O", 0.3757, 0.7551, 0.6746], ["O", 0.6899, 0.9684, 0.9206], ["Ti", 0.95, 0.1055, 0.6016], ["O", 0.0568, 0.0669, 0.5069], ["O", 0.981, 0.9728, 0.7364], ["O", 0.6533, 0.9429, 0.5754], ["O", 0.8548, 0.0863, 0.6487], ["O", 0.3357, 0.1864, 0.7118], ["O", 0.2916, 0.5729, 0.9341], ["O", 0.1839, 0.0732, 0.7749], ["O", 0.6674, 0.7359, 0.8785], ["Ti", 0.8622, 0.0243, 0.7645], ["O", 0.0108, 0.4456, 0.6377], ["O", 0.519, 0.8348, 0.7434], ["O", 0.0346, 0.1927, 0.6514], ["Hf", 0.4078, 0.5848, 0.8111], ["O", 0.6595, 0.8058, 0.5191], ["O", 0.2864, 0.4662, 0.8434], ["Ti", 0.3817, 0.3365, 0.6929], ["O", 0.8213, 0.4686, 0.5737], ["O", 0.4385, 0.9289, 0.9166], ["O", 0.2706, 0.2517, 0.8932], ["O", 0.8473, 0.5197, 0.9016], ["O", 0.049, 0.2419, 0.9378], ["O", 0.8155, 0.151, 0.723], ["O", 0.9092, 0.031, 0.9009], ["O", 0.7949, 0.668, 0.7457], ["O", 0.6952, 0.461, 0.7236], ["Ti", 0.4849, 0.1252, 0.6373], ["O", 0.7358, 0.8741, 0.6622], ["Ti", 0.7646, 0.6051, 0.8648], ["Ti", 0.3957, 0.978, 0.5708], ["O", 0.1133, 0.653, 0.8646], ["Ti", 0.6628, 0.5341, 0.5646], ["O", 0.5347, 0.1488, 0.9566], ["O", 0.0204, 0.536, 0.7257], ["O", 0.0714, 0.0252, 0.5924], ["O", 0.6458, 0.1383, 0.6313], ["O", 0.0373, 0.6727, 0.7801], ["Ti", 0.9032, 0.2208, 0.6828], ["Hf", 0.7136, 0.0267, 0.6813], ["O", 0.3125, 0.6343, 0.5961], ["O", 0.1181, 0.8232, 0.9409], ["O", 0.8636, 0.8602, 0.4975], ["O", 0.7545, 0.2533, 0.5433], ["Ti", 0.8819, 0.3452, 0.5422], ["O", 0.6855, 0.5811, 0.5067], ["O", 0.6302, 0.5129, 0.9529], ["Ti", 0.9022, 0.5835, 0.7676], ["Ti", 0.3077, 0.563, 0.542], ["Ti", 0.1643, 0.1552, 0.908], ["O", 0.7369, 0.9662, 0.7418], ["O", 0.1077, 0.6205, 0.9702], ["O", 0.2167, 0.3406, 0.6786]]}, "definitions": "The barrier for holes is the channel's valence edge less the insulator's, and that for electrons is the insulator's conduction edge less the channel's. By our own rule, the glass's valence edge passes over one filled level for every 20 anions, which in oxides usually puts it 0.2 to 0.7 eV under the highest, and with nitrogen can put it further. Its conduction edge passes over up to as many empty levels that are spread over fewer than ten atoms.", "run_times": ["r²SCAN and HSE06 on the channel's crystal in our DFT code (8 atoms): 28 s on 16 vCPUs (AMD EPYC).", "melt, quench and vibrations of the glass with PET-MAD, 6 runs (102 atoms): 1,561 to 2,541 s each on 4 vCPUs (AMD EPYC).", "r²SCAN relaxation of the glass in our DFT code, 6 runs (102 atoms): 176 to 588 s each on 16 vCPUs (AMD EPYC).", "levels of the glass in our DFT code, once with HSE06 and twice with dielectric-dependent PBE0, 6 runs (102 atoms): 340 to 670 s each on 16 vCPUs (AMD EPYC).", "melt and quench of the insulator on the channel with PET-MAD, 10 runs (241 atoms): 702 to 1,224 s each on 16 vCPUs (AMD EPYC, Intel Xeon).", "r²SCAN relaxation of the stack in our DFT code, 10 runs (241 atoms): 287 to 960 s each on 16 vCPUs (AMD EPYC, Intel Xeon)."]}